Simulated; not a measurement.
{"formula": "LaAu", "space_group": "Cmcm", "property": "surface energy and work function", "of": {"face": "(0 1 0)", "termination": "La, with Au at 0.55 Å beneath it as cut"}, "method": {"name": "r²SCAN on a slab", "program": "dft", "known_error": "In our r²SCAN tests, work functions were 0.2 eV too low on average and up to 0.7 (37 faces of 16 crystals), and five elements' mean surface energies within 21% of measurement; compounds' are untested."}, "notes": ["The surface stress is rough: in our test on one face of a metal, it went from 0.8 to 1.9 N/m with the mesh and the thickness.", "The cut breaks 10.4 La–Au (3.21 Å) bonds per nm², for the two new faces together.", "The slab is bare and stoichiometric. A learned potential (PET-OMat) chose its cut and starting positions, from which r²SCAN relaxed it. A reconstruction may have been missed, and no other thickness was tried.", "The values leave out spin–orbit coupling."], "values": {"surface_energy_J_per_m2": 0.78, "work_function_eV": 2.72, "tensile_surface_stress_averaged_over_directions_N_per_m": 1.2, "outer_atoms_move_out_from_slab_middle_A": {"La": -0.04}}, "structure": {"cell": {"a": 3.992, "b": 11.548, "c": 4.811}, "sites": [["La", "4c", 0, 0.1349, 0.25], ["Au", "4c", 0, 0.4127, 0.25]], "relaxed_in": "r²SCAN", "starting_structure": "a calculated one from the Materials Project", "slab": {"atoms": 12, "thickness_A": 17.3, "surface_cell": {"a": 3.99, "b": 4.81, "gamma": 90.0}}}, "ground_state": {"method": "r²SCAN", "program": "dft", "energy_above_hull_meV_per_atom": 0, "magnetic_order": "none"}, "run_times": {"this_property": ["The learned potential PET-OMat, first guess at the structure, which DFT may not use (4 atoms): 10 s on 4 vCPUs (AMD EPYC).", "The learned potential PET-OMat, screening and relaxations of candidate slabs, 3 runs (at most 112 atoms): from 27 s (1 face) to 97 s (13 faces) on 16 vCPUs (AMD EPYC), summing to 2.5 min.", "r²SCAN relaxation in a fixed cell, 4 runs (cell with vacuum, 4 steps): from 17 s (12 atoms, 80 k-points) to 26 s (16 atoms, 48 k-points) on 16 vCPUs (AMD EPYC), summing to 87 s.", "r²SCAN single point, 5 runs: from 13 s (4 atoms, 14×14×14 k-mesh) to 31 s (16 atoms, 108 k-points, cell with vacuum) on 16 vCPUs (AMD EPYC), summing to 2.0 min.", "r²SCAN single point, 2 runs (4 atoms): 35 s (1,944 k-points) and 47 s (2,016 k-points) on 4 vCPUs (AMD EPYC).", "Together these used 1.7 vCPU-hours.", "These runs were for 4 cuts of its faces together."]}}